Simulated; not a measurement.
{"formula": "Ni4RuAl5", "space_group": "P4/mmm", "property": "plasma frequency and Fermi velocity", "method": {"name": "r²SCAN", "program": "The DFT code and BoltzTraP2 26.3.1", "known_error": "In our tests on 28 metals, its plasma frequencies missed the measured ones by 13% in the median and were mostly too high, most of all in the magnets Fe and FeSn, at 1.7 and 2.6 times the measured."}, "notes": ["BoltzTraP2 interpolated the bands from 429 irreducible k-points. The sums over the Fermi surface are at 300 K, without spin–orbit coupling. The plasma frequency is Drude's, unscreened. All electrons are taken to have one mean free path λ, which isn't calculated. Correlations that make electrons heavier are left out."], "values": {"plasma_frequency_eV": 5.3, "rms_fermi_velocity_1e5_m_per_s": 5.47, "resistivity_times_mean_free_path_1e-16_ohm_m2": 10.1, "lowest_plasma_frequency_eV": 3.99, "highest_plasma_frequency_eV": 5.85, "resistivity_times_mean_free_path_along_best_axis_1e-16_ohm_m2": 8.6, "resistivity_times_mean_free_path_along_worst_axis_1e-16_ohm_m2": 15.8}, "structure": {"cell": {"a": 2.921, "c": 14.179}, "sites": [["Ni", "2g", 0, 0, 0.2047], ["Ni", "2g", 0, 0, 0.4003], ["Ru", "1a", 0, 0, 0], ["Al", "1d", 0.5, 0.5, 0.5], ["Al", "2h", 0.5, 0.5, 0.1028], ["Al", "2h", 0.5, 0.5, 0.3027]], "relaxed_in": "r²SCAN", "starting_structure": "a calculated one from the Alexandria database"}, "ground_state": {"method": "r²SCAN", "program": "dft", "energy_above_hull_meV_per_atom": 27, "magnetic_order": "none"}, "notes_on_the_results": {"notes": ["The plasma frequency is 5.85 eV in the ab plane and 3.99 along c, with a root mean square of 5.30. On their own k-mesh, these sums have 0.43 states per eV and atom at the Fermi level.", "The resistivity times λ is 8.60 × 10⁻¹⁶ Ω m² in the ab plane and 15.8 along c, with a harmonic mean of 10.1."]}, "run_times": {"this_property": ["r²SCAN single point with band energies (10 atoms, 392 k-points, bands at 77 k-points): 12 s on 4 vCPUs (AMD EPYC).", "r²SCAN single point with band energies, 4 runs (10 atoms, 392 k-points): from 8 s (bands at 180 k-points) to 13 s (bands at 320 k-points) on 16 vCPUs (AMD EPYC), summing to 42 s.", "BoltzTraP2, band interpolation and Boltzmann transport, 3 runs (10 atoms, 6 bands): from 7 s (77 irreducible k-points) to 9 s (429 irreducible k-points) on 4 vCPUs (Intel Xeon), summing to 23 s.", "Together these used 14 vCPU-minutes."]}}